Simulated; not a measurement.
{"formula": "NaBaAlF6", "space_group": "Pna2_1", "property": "electric field gradients and quadrupole couplings", "method": {"name": "r²SCAN", "program": "dft", "known_error": "In our tests on 74 crystals, 83 quadrupole couplings of various elements lay typically 10% from the measured ones, and within 25% four times in five, though small ones can be far off."}, "notes": ["The gradients are for atoms at rest. Vzz is the tensor's principal value of largest size. A coupling is the size of eQVzz/h, for the isotope's tabulated quadrupole moment Q (Stone, IAEA, INDC(NDS)-0833, 2021). A site's number counts its element's sites in the structure's order.", "The remaining notes are on the crystal's structure and ground state.", "The gap of a halide in r²SCAN is typically 25 to 35% too narrow, by our tests."], "caution": "Some of these results are doubtful; see the notes after them.", "structure": {"cell": {"a": 18.581, "b": 5.417, "c": 9.885}, "sites": [["Na", "4a", 0.0669, 0.2352, 0], ["Na", "4a", 0.1855, 0.742, 0.1007], ["Ba", "4a", 0.1102, 0.7406, 0.7346], ["Ba", "4a", 0.139, 0.2342, 0.3664], ["Al", "4a", 0.0076, 0.7277, 0.1253], ["Al", "4a", 0.2429, 0.2537, 0.9747], ["F", "4a", 0.0309, 0.0129, 0.5341], ["F", "4a", 0.0371, 0.4498, 0.2111], ["F", "4a", 0.054, 0.2157, 0.7632], ["F", "4a", 0.0578, 0.4677, 0.5394], ["F", "4a", 0.0697, 0.6613, 0.9876], ["F", "4a", 0.0764, 0.9241, 0.1924], ["F", "4a", 0.1759, 0.0509, 0.9076], ["F", "4a", 0.1803, 0.3148, 0.1126], ["F", "4a", 0.1946, 0.7035, 0.3375], ["F", "4a", 0.1938, 0.9591, 0.5604], ["F", "4a", 0.2112, 0.5272, 0.888], ["F", "4a", 0.217, 0.4991, 0.5663]], "relaxed_in": "r²SCAN", "starting_structure": "a measured one from the Crystallography Open Database"}, "values": {"sites": {"Na1": {"Vzz_1e21_V_per_m2": 0.45, "asymmetry": 0.8, "isotope": "23Na", "quadrupole_coupling_size_MHz": 1.13, "highest_NQR_line_MHz": 0.62}, "Na2": {"Vzz_1e21_V_per_m2": 0.4, "asymmetry": 0.67, "isotope": "23Na", "quadrupole_coupling_size_MHz": 1.01, "highest_NQR_line_MHz": 0.54}, "Ba1": {"Vzz_1e21_V_per_m2": -9.17, "asymmetry": 0.75, "isotope": "137Ba", "quadrupole_coupling_size_MHz": 52.3, "highest_NQR_line_MHz": 28.5}, "Ba2": {"Vzz_1e21_V_per_m2": -8.96, "asymmetry": 0.69, "isotope": "137Ba", "quadrupole_coupling_size_MHz": 51.1, "highest_NQR_line_MHz": 27.5}, "Al1": {"Vzz_1e21_V_per_m2": -0.179, "asymmetry": 0.86, "Vzz_axis": "at 34° to its shortest bond (to F)", "isotope": "27Al", "quadrupole_coupling_size_MHz": 0.634, "highest_NQR_line_MHz": 0.172}, "Al2": {"Vzz_1e21_V_per_m2": -0.22, "asymmetry": 0.69, "Vzz_axis": "at 47° to its shortest bond (to F)", "isotope": "27Al", "quadrupole_coupling_size_MHz": 0.768, "highest_NQR_line_MHz": 0.214}, "F1": {"Vzz_1e21_V_per_m2": 4.82, "asymmetry": 0.07}, "F2": {"Vzz_1e21_V_per_m2": 5.89, "asymmetry": 0.25}, "F3": {"Vzz_1e21_V_per_m2": 5.42, "asymmetry": 0.42}, "F4": {"Vzz_1e21_V_per_m2": 5.3, "asymmetry": 0.21}, "F5": {"Vzz_1e21_V_per_m2": 5.69, "asymmetry": 0.21}, "F6": {"Vzz_1e21_V_per_m2": 6.23, "asymmetry": 0.08}, "F7": {"Vzz_1e21_V_per_m2": 6.15, "asymmetry": 0.1}, "F8": {"Vzz_1e21_V_per_m2": 5.7, "asymmetry": 0.18}, "F9": {"Vzz_1e21_V_per_m2": 5.48, "asymmetry": 0.34}, "F10": {"Vzz_1e21_V_per_m2": 5.21, "asymmetry": 0.17}, "F11": {"Vzz_1e21_V_per_m2": 5.86, "asymmetry": 0.26}, "F12": {"Vzz_1e21_V_per_m2": 4.81, "asymmetry": 0.1}}}, "ground_state": {"method": "r²SCAN", "program": "dft", "energy_above_hull_meV_per_atom": 2, "magnetic_order": "none"}, "notes_on_the_results": {"notes": ["By Löwdin's projections, Al1's p orbital along the axis of Vzz holds 0.39 electrons, and the two across it 0.38 each on average; Al2's p orbital along the axis of Vzz holds 0.39 electrons, and the two across it 0.38 each on average. These counts move charge from anions to cations, so they compare only between sites with like neighbours, and to about 0.03 electron. In our tests an imbalance of under 0.2 electron followed the gradient poorly.", "Where the asymmetry is near 1, Vzz's sign and axis say little."]}, "run_times": {"this_property": ["r²SCAN single point with electric field gradients (72 atoms, 48 k-points): 84 s on 16 vCPUs (Intel Xeon).", "r²SCAN single point (72 atoms, 48 k-points): 2.2 min on 16 vCPUs (Intel Xeon).", "Together these used 58 vCPU-minutes."]}}